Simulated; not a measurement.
{"material": "amorphous Hf₂Y₂O₇ on GaN", "family": "amorphous insulators on GaN and silicon carbide", "design": {"channel": "GaN", "host": "Y", "guest": "Hf", "share": 0.5, "nitrogen": 0}, "what": "one periodic stack of amorphous Hf₂Y₂O₇ and GaN(0001), with two interfaces", "formula": "Ga120Hf18Y18H18N120O72", "method": "Quenched from the melt with the learned potential PET-MAD, and partly relaxed in r²SCAN with the channel's inner planes held. The barriers use this stack's line-up, HSE06 edges for the channel, and dielectric-dependent PBE0 edges for the vibrating glass. The channel is two mirrored halves, whose backs are capped with hydrogen and face each other across a gap.", "check_against_measurements": {"summary": "Barriers for holes were compared with 18 photoemission values from three groups, mostly of simple oxides on GaN. A change of insulator within one group's values was 0.63 eV off, against 1.03 eV for predicting no change, but among the metal oxides alone it was hardly better than predicting no change. Barriers for electrons failed the same check (1.6 eV off, no better than no change), and oxynitrides, the interface's own dipole and the other properties are unchecked.", "properties": {"barrier for holes": {"bar": "missed, with an error in a change of 0.63 eV, where 0.5 was allowed and predicting no change gives 1.03", "least_change_taken_as_resolved": "0.65 eV"}}, "failed": {"barrier for electrons": "an error in a change of 1.63 eV, against a bar of 0.50 and 1.60 for predicting no change"}}, "known_limit": "Against 12 measured cases on GaN and SiC, ten of this method's conduction edges were within about 0.8 eV, as often high as low. MgO's was about 3 eV too low, and that of an oxide of Al and Ti 1.5 eV too high. So a change in the barrier for electrons between insulators was no better than predicting none.", "caveats": ["By our own rule, a cell is partly crystallised if its cations' strongest Bragg peak is over half a perfect crystal's. Glassy ones have 0.15 to 0.4 of it, and some lie between.", "The hybrid's gaps of these glasses can miss those of real films by about 2 eV either way. Silica's is 9.9 eV against a measured 8.9 (Afanas'ev and Stesmans, 2000), and MgO's barriers on GaN are 2.3 eV for holes and 0.1 for electrons, against a measured 1.2 and 2.8 (Supardan and colleagues, 2019)."], "against_photoemission": "This very pair wasn't compared. In the check's HfO₂ on GaN, the barrier for holes is 0.31 eV above the median of 2 series of measurements (whose values span 1.3 eV). This design may miss by another amount.", "quench_ps": 13.8, "partly_crystallised": false, "strongest_bragg_peak_of_the_cations": 0.215, "barriers_ev": {"electrons": 1.362, "holes": 1.668}, "r2scan_gap_at_one_k_point_ev": 2.307, "largest_force_left_ev_angstrom": 0.076, "structure_from_learned_potential": {"lattice_angstrom": [[9.567, 5.524, 0.0], [-9.567, 5.524, 0.0], [0.0, 0.0, 44.914]], "sites_fractional": [["Ga", 0.998, 0.5016, 0.6245], ["Ga", 0.1648, 0.8384, 0.6216], ["Ga", 0.0014, 0.005, 0.6234], ["Ga", 0.1675, 0.3369, 0.6246], ["Ga", 0.3328, 0.6706, 0.6249], ["Ga", 0.3339, 0.1736, 0.6216], ["Ga", 0.4987, 0.5065, 0.6251], ["Ga", 0.6667, 0.8382, 0.6267], ["Ga", 0.5003, 0.0039, 0.6249], ["Ga", 0.6577, 0.337, 0.6249], ["Ga", 0.8325, 0.6683, 0.6275], ["Ga", 0.8362, 0.1731, 0.6244], ["N", 0.1657, 0.6697, 0.6103], ["N", 0.3354, 0.0051, 0.6097], ["N", 0.1657, 0.17, 0.609], ["N", 0.3323, 0.5043, 0.6105], ["N", 0.5009, 0.8366, 0.6109], ["N", 0.4978, 0.3412, 0.609], ["N", 0.6678, 0.6719, 0.6119], ["N", 0.8319, 0.003, 0.611], ["N", 0.668, 0.1739, 0.6112], ["N", 0.8296, 0.5018, 0.6113], ["N", 0.9945, 0.8342, 0.61], ["N", 0.0009, 0.3376, 0.6101], ["Ga", 0.1668, 0.6664, 0.5668], ["Ga", 0.3344, 0.0007, 0.5664], ["Ga", 0.1663, 0.1671, 0.5662], ["Ga", 0.3333, 0.5003, 0.5671], ["Ga", 0.5006, 0.8336, 0.5674], ["Ga", 0.5003, 0.335, 0.5662], ["Ga", 0.6673, 0.6676, 0.5679], ["Ga", 0.8325, 0.9999, 0.5672], ["Ga", 0.6671, 0.168, 0.5674], ["Ga", 0.8327, 0.5006, 0.5676], ["Ga", 0.9981, 0.8327, 0.5668], ["Ga", 0.0002, 0.3339, 0.5669], ["N", 0.0, 0.5, 0.5526], ["N", 0.1667, 0.8333, 0.5526], ["N", 0.0, 0.0, 0.5526], ["N", 0.1667, 0.3333, 0.5526], ["N", 0.3333, 0.6667, 0.5526], ["N", 0.3333, 0.1667, 0.5526], ["N", 0.5, 0.5, 0.5526], ["N", 0.6667, 0.8333, 0.5526], ["N", 0.5, 0.0, 0.5526], ["N", 0.6667, 0.3333, 0.5526], ["N", 0.8333, 0.6667, 0.5526], ["N", 0.8333, 0.1667, 0.5526], ["Ga", 0.0, 0.5, 0.509], ["Ga", 0.1667, 0.8333, 0.509], ["Ga", 0.0, 0.0, 0.509], ["Ga", 0.1667, 0.3333, 0.509], ["Ga", 0.3333, 0.6667, 0.509], ["Ga", 0.3333, 0.1667, 0.509], ["Ga", 0.5, 0.5, 0.509], ["Ga", 0.6667, 0.8333, 0.509], ["Ga", 0.5, 0.0, 0.509], ["Ga", 0.6667, 0.3333, 0.509], ["Ga", 0.8333, 0.6667, 0.509], ["Ga", 0.8333, 0.1667, 0.509], ["N", 0.1667, 0.6667, 0.4948], ["N", 0.3333, 1.0, 0.4948], ["N", 0.1667, 0.1667, 0.4948], ["N", 0.3333, 0.5, 0.4948], ["N", 0.5, 0.8333, 0.4948], ["N", 0.5, 0.3333, 0.4948], ["N", 0.6667, 0.6667, 0.4948], ["N", 0.8333, 1.0, 0.4948], ["N", 0.6667, 0.1667, 0.4948], ["N", 0.8333, 0.5, 0.4948], ["N", 0.0, 0.8333, 0.4948], ["N", 1.0, 0.3333, 0.4948], ["Ga", 0.1667, 0.6667, 0.4512], ["Ga", 0.3333, 1.0, 0.4512], ["Ga", 0.1667, 0.1667, 0.4512], ["Ga", 0.3333, 0.5, 0.4512], ["Ga", 0.5, 0.8333, 0.4512], ["Ga", 0.5, 0.3333, 0.4512], ["Ga", 0.6667, 0.6667, 0.4512], ["Ga", 0.8333, 1.0, 0.4512], ["Ga", 0.6667, 0.1667, 0.4512], ["Ga", 0.8333, 0.5, 0.4512], ["Ga", 0.0, 0.8333, 0.4512], ["Ga", 1.0, 0.3333, 0.4512], ["N", 0.0, 0.5, 0.437], ["N", 0.1667, 0.8333, 0.437], ["N", 0.0, 0.0, 0.437], ["N", 0.1667, 0.3333, 0.437], ["N", 0.3333, 0.6667, 0.437], ["N", 0.3333, 0.1667, 0.437], ["N", 0.5, 0.5, 0.437], ["N", 0.6667, 0.8333, 0.437], ["N", 0.5, 0.0, 0.437], ["N", 0.6667, 0.3333, 0.437], ["N", 0.8333, 0.6667, 0.437], ["N", 0.8333, 0.1667, 0.437], ["Ga", 0.0, 0.5, 0.3934], ["Ga", 0.1667, 0.8333, 0.3934], ["Ga", 0.0, 0.0, 0.3934], ["Ga", 0.1667, 0.3333, 0.3934], ["Ga", 0.3333, 0.6667, 0.3934], ["Ga", 0.3333, 0.1667, 0.3934], ["Ga", 0.5, 0.5, 0.3934], ["Ga", 0.6667, 0.8333, 0.3934], ["Ga", 0.5, 0.0, 0.3934], ["Ga", 0.6667, 0.3333, 0.3934], ["Ga", 0.8333, 0.6667, 0.3934], ["Ga", 0.8333, 0.1667, 0.3934], ["N", 0.1667, 0.6667, 0.3791], ["N", 0.3333, 1.0, 0.3791], ["N", 0.1667, 0.1667, 0.3791], ["N", 0.3333, 0.5, 0.3791], ["N", 0.5, 0.8333, 0.3791], ["N", 0.5, 0.3333, 0.3791], ["N", 0.6667, 0.6667, 0.3791], ["N", 0.8333, 1.0, 0.3791], ["N", 0.6667, 0.1667, 0.3791], ["N", 0.8333, 0.5, 0.3791], ["N", 0.0, 0.8333, 0.3791], ["N", 1.0, 0.3333, 0.3791], ["H", 0.3333, 1.0, 0.3564], ["H", 0.1667, 0.1667, 0.3564], ["H", 0.3333, 0.5, 0.3564], ["H", 0.5, 0.8333, 0.3564], ["H", 0.6667, 0.6667, 0.3564], ["H", 0.6667, 0.1667, 0.3564], ["H", 0.8333, 0.5, 0.3564], ["H", 0.0, 0.8333, 0.3564], ["H", 1.0, 0.3333, 0.3564], ["Ga", 0.0005, 0.4952, 0.9991], ["Ga", 0.1728, 0.8352, 0.9992], ["Ga", 0.9987, 0.9935, 0.0008], ["Ga", 0.1661, 0.3288, 0.9993], ["Ga", 0.3347, 0.6611, 0.998], ["Ga", 0.3302, 0.1643, 0.0009], ["Ga", 0.4988, 0.491, 0.0022], ["Ga", 0.6625, 0.8278, 0.9998], ["Ga", 0.4986, 0.9999, 0.0017], ["Ga", 0.6714, 0.3271, 0.0008], ["Ga", 0.8268, 0.657, 0.9994], ["Ga", 0.8279, 0.1548, 0.999], ["N", 0.1686, 0.6642, 0.0127], ["N", 0.3319, 0.9992, 0.0153], ["N", 0.1635, 0.1628, 0.0149], ["N", 0.3321, 0.4943, 0.0145], ["N", 0.4966, 0.83, 0.0139], ["N", 0.5019, 0.3254, 0.0149], ["N", 0.6642, 0.6617, 0.0143], ["N", 0.8314, 0.9927, 0.0145], ["N", 0.6677, 0.1616, 0.0153], ["N", 0.8354, 0.4972, 0.0146], ["N", 0.9985, 0.8245, 0.0131], ["N", 0.9972, 0.3262, 0.0128], ["Ga", 0.1672, 0.6664, 0.0569], ["Ga", 0.3329, 0.9998, 0.0583], ["Ga", 0.1663, 0.1666, 0.0579], ["Ga", 0.3327, 0.4994, 0.0577], ["Ga", 0.4994, 0.8324, 0.0574], ["Ga", 0.5004, 0.3318, 0.0581], ["Ga", 0.6669, 0.6666, 0.0578], ["Ga", 0.833, 0.9995, 0.0577], ["Ga", 0.6673, 0.1663, 0.0582], ["Ga", 0.8341, 0.5001, 0.0577], ["Ga", 0.9999, 0.8318, 0.0572], ["Ga", 0.9995, 0.3322, 0.0569], ["N", 0.0, 0.5, 0.0721], ["N", 0.1667, 0.8333, 0.0721], ["N", 0.0, 0.0, 0.0721], ["N", 0.1667, 0.3333, 0.0721], ["N", 0.3333, 0.6667, 0.0721], ["N", 0.3333, 0.1667, 0.0721], ["N", 0.5, 0.5, 0.0721], ["N", 0.6667, 0.8333, 0.0721], ["N", 0.5, 0.0, 0.0721], ["N", 0.6667, 0.3333, 0.0721], ["N", 0.8333, 0.6667, 0.0721], ["N", 0.8333, 0.1667, 0.0721], ["Ga", 0.0, 0.5, 0.1156], ["Ga", 0.1667, 0.8333, 0.1156], ["Ga", 0.0, 0.0, 0.1156], ["Ga", 0.1667, 0.3333, 0.1156], ["Ga", 0.3333, 0.6667, 0.1156], ["Ga", 0.3333, 0.1667, 0.1156], ["Ga", 0.5, 0.5, 0.1156], ["Ga", 0.6667, 0.8333, 0.1156], ["Ga", 0.5, 0.0, 0.1156], ["Ga", 0.6667, 0.3333, 0.1156], ["Ga", 0.8333, 0.6667, 0.1156], ["Ga", 0.8333, 0.1667, 0.1156], ["N", 0.1667, 0.6667, 0.1299], ["N", 0.3333, 1.0, 0.1299], ["N", 0.1667, 0.1667, 0.1299], ["N", 0.3333, 0.5, 0.1299], ["N", 0.5, 0.8333, 0.1299], ["N", 0.5, 0.3333, 0.1299], ["N", 0.6667, 0.6667, 0.1299], ["N", 0.8333, 1.0, 0.1299], ["N", 0.6667, 0.1667, 0.1299], ["N", 0.8333, 0.5, 0.1299], ["N", 0.0, 0.8333, 0.1299], ["N", 1.0, 0.3333, 0.1299], ["Ga", 0.1667, 0.6667, 0.1735], ["Ga", 0.3333, 1.0, 0.1735], ["Ga", 0.1667, 0.1667, 0.1735], ["Ga", 0.3333, 0.5, 0.1735], ["Ga", 0.5, 0.8333, 0.1735], ["Ga", 0.5, 0.3333, 0.1735], ["Ga", 0.6667, 0.6667, 0.1735], ["Ga", 0.8333, 1.0, 0.1735], ["Ga", 0.6667, 0.1667, 0.1735], ["Ga", 0.8333, 0.5, 0.1735], ["Ga", 0.0, 0.8333, 0.1735], ["Ga", 1.0, 0.3333, 0.1735], ["N", 0.0, 0.5, 0.1877], ["N", 0.1667, 0.8333, 0.1877], ["N", 0.0, 0.0, 0.1877], ["N", 0.1667, 0.3333, 0.1877], ["N", 0.3333, 0.6667, 0.1877], ["N", 0.3333, 0.1667, 0.1877], ["N", 0.5, 0.5, 0.1877], ["N", 0.6667, 0.8333, 0.1877], ["N", 0.5, 0.0, 0.1877], ["N", 0.6667, 0.3333, 0.1877], ["N", 0.8333, 0.6667, 0.1877], ["N", 0.8333, 0.1667, 0.1877], ["Ga", 0.0, 0.5, 0.2313], ["Ga", 0.1667, 0.8333, 0.2313], ["Ga", 0.0, 0.0, 0.2313], ["Ga", 0.1667, 0.3333, 0.2313], ["Ga", 0.3333, 0.6667, 0.2313], ["Ga", 0.3333, 0.1667, 0.2313], ["Ga", 0.5, 0.5, 0.2313], ["Ga", 0.6667, 0.8333, 0.2313], ["Ga", 0.5, 0.0, 0.2313], ["Ga", 0.6667, 0.3333, 0.2313], ["Ga", 0.8333, 0.6667, 0.2313], ["Ga", 0.8333, 0.1667, 0.2313], ["N", 0.1667, 0.6667, 0.2456], ["N", 0.3333, 1.0, 0.2456], ["N", 0.1667, 0.1667, 0.2456], ["N", 0.3333, 0.5, 0.2456], ["N", 0.5, 0.8333, 0.2456], ["N", 0.5, 0.3333, 0.2456], ["N", 0.6667, 0.6667, 0.2456], ["N", 0.8333, 1.0, 0.2456], ["N", 0.6667, 0.1667, 0.2456], ["N", 0.8333, 0.5, 0.2456], ["N", 0.0, 0.8333, 0.2456], ["N", 1.0, 0.3333, 0.2456], ["H", 0.3333, 1.0, 0.2683], ["H", 0.1667, 0.1667, 0.2683], ["H", 0.3333, 0.5, 0.2683], ["H", 0.5, 0.8333, 0.2683], ["H", 0.6667, 0.6667, 0.2683], ["H", 0.6667, 0.1667, 0.2683], ["H", 0.8333, 0.5, 0.2683], ["H", 0.0, 0.8333, 0.2683], ["H", 1.0, 0.3333, 0.2683], ["O", 0.2072, 0.0541, 0.8089], ["Hf", 0.2158, 0.0223, 0.6886], ["O", 0.3953, 0.8085, 0.7899], ["Y", 0.0159, 0.6804, 0.9369], ["O", 0.967, 0.0212, 0.7755], ["O", 0.8981, 0.1465, 0.8264], ["O", 0.9209, 0.755, 0.904], ["Hf", 0.0672, 0.617, 0.7615], ["O", 0.5229, 0.0156, 0.6651], ["O", 0.6828, 0.8547, 0.8935], ["O", 0.833, 0.6661, 0.6691], ["O", 0.8507, 0.1692, 0.6664], ["O", 0.5493, 0.9116, 0.7265], ["O", 0.3323, 0.6776, 0.6663], ["Hf", 0.0177, 0.1817, 0.6915], ["O", 0.0003, 0.9886, 0.9599], ["O", 0.3755, 0.4969, 0.8392], ["O", 0.1107, 0.6644, 0.8949], ["Y", 0.3518, 0.9738, 0.8143], ["O", 0.0651, 0.0045, 0.7168], ["O", 0.8067, 0.6385, 0.9571], ["O", 0.4759, 0.1739, 0.8359], ["O", 0.5098, 0.2467, 0.9138], ["Hf", 0.1971, 0.399, 0.8696], ["O", 0.9843, 0.6067, 0.7228], ["O", 0.5579, 0.5498, 0.9105], ["Hf", 0.312, 0.7534, 0.8786], ["O", 0.9613, 0.0715, 0.9085], ["O", 0.4303, 0.57, 0.7801], ["Y", 0.8702, 0.3095, 0.9307], ["O", 0.1626, 0.854, 0.6624], ["O", 0.7378, 0.6694, 0.7899], ["O", 0.8304, 0.032, 0.7146], ["O", 0.4938, 0.4547, 0.9615], ["O", 0.8803, 0.4912, 0.7822], ["O", 0.8055, 0.4465, 0.9012], ["Y", 0.3957, 0.3143, 0.8196], ["Y", 0.9064, 0.3143, 0.8015], ["Hf", 0.0365, 0.0789, 0.8173], ["O", 0.2436, 0.8498, 0.8515], ["O", 0.1837, 0.3266, 0.9576], ["Y", 0.6171, 0.2509, 0.7554], ["O", 0.7993, 0.1309, 0.9582], ["Hf", 0.3634, 0.4939, 0.9349], ["O", 0.7468, 0.1614, 0.7729], ["O", 0.4151, 0.4837, 0.7242], ["O", 0.682, 0.7404, 0.7319], ["O", 0.1748, 0.2467, 0.8421], ["Hf", 0.963, 0.512, 0.8681], ["Y", 0.6217, 0.2584, 0.8723], ["O", 0.702, 0.3396, 0.9601], ["Y", 0.1949, 0.0601, 0.7582], ["Hf", 0.7643, 0.5367, 0.8153], ["O", 0.6131, 0.4796, 0.846], ["Hf", 0.3707, 0.8698, 0.7479], ["O", 0.302, 0.1499, 0.9597], ["O", 0.2545, 0.2776, 0.7759], ["O", 0.4868, 0.5145, 0.6668], ["O", 0.4193, 0.061, 0.7664], ["Y", 0.4866, 0.6812, 0.6958], ["O", 0.266, 0.9044, 0.7152], ["O", 0.6232, 0.355, 0.6653], ["Hf", 0.353, 0.0349, 0.9334], ["O", 0.9374, 0.9385, 0.8476], ["Y", 0.8477, 0.8382, 0.6953], ["O", 0.0039, 0.3558, 0.8848], ["Y", 0.8338, 0.0564, 0.8723], ["O", 0.3411, 0.5869, 0.8941], ["O", 0.3465, 0.1873, 0.7191], ["O", 0.0018, 0.4951, 0.9577], ["O", 0.6321, 0.4421, 0.7252], ["O", 0.0872, 0.3072, 0.727], ["Hf", 0.6355, 0.439, 0.9338], ["O", 0.933, 0.6491, 0.8427], ["O", 0.449, 0.7622, 0.8463], ["O", 0.1547, 0.3177, 0.6648], ["O", 0.1961, 0.8555, 0.9574], ["O", 0.018, 0.0159, 0.665], ["Y", 0.0616, 0.8622, 0.8698], ["O", 0.7126, 0.1401, 0.8957], ["Hf", 0.3336, 0.6269, 0.8131], ["Y", 0.7625, 0.9715, 0.759], ["O", 0.1981, 0.0243, 0.9064], ["O", 0.3382, 0.1894, 0.6628], ["O", 0.5802, 0.3948, 0.7855], ["O", 0.4108, 0.9138, 0.9057], ["O", 0.1662, 0.8145, 0.7716], ["Y", 0.8115, 0.4637, 0.6926], ["O", 0.1416, 0.4906, 0.7831], ["O", 0.6706, 0.8417, 0.6692], ["O", 0.4921, 0.0214, 0.961], ["O", 0.3497, 0.6358, 0.9578], ["O", 0.2515, 0.3237, 0.9046], ["Y", 0.1632, 0.6869, 0.6891], ["O", 0.6571, 0.8276, 0.9591], ["O", 0.7049, 0.2354, 0.7125], ["O", 0.8096, 0.3708, 0.8384], ["Hf", 0.4709, 0.3551, 0.6924], ["Y", 0.8221, 0.8398, 0.9308], ["Hf", 0.5949, 0.5638, 0.7583], ["O", 0.1606, 0.55, 0.8444], ["Hf", 0.1383, 0.1443, 0.932], ["O", 0.9928, 0.5083, 0.6653], ["Y", 0.6109, 0.9627, 0.9316], ["Hf", 0.2479, 0.4252, 0.7525], ["O", 0.2553, 0.6556, 0.7343], ["Y", 0.5593, 0.6435, 0.8693], ["Hf", 0.6724, 0.0615, 0.6931]]}, "structure_after_r2scan": {"lattice_angstrom": [[9.567, 5.524, 0.0], [-9.567, 5.524, 0.0], [0.0, 0.0, 44.914]], "sites_fractional": [["Ga", 0.998, 0.5008, 0.6245], ["Ga", 0.1646, 0.8375, 0.6217], ["Ga", 0.0029, 0.0064, 0.6245], ["Ga", 0.1686, 0.338, 0.6238], ["Ga", 0.3341, 0.6706, 0.625], ["Ga", 0.334, 0.1724, 0.6222], ["Ga", 0.4987, 0.5053, 0.6254], ["Ga", 0.6664, 0.8376, 0.627], ["Ga", 0.5005, 0.0031, 0.6248], ["Ga", 0.6574, 0.336, 0.6251], ["Ga", 0.8321, 0.6671, 0.6275], ["Ga", 0.835, 0.1733, 0.6236], ["N", 0.1662, 0.6692, 0.6104], ["N", 0.3353, 0.0045, 0.6098], ["N", 0.1662, 0.1697, 0.6093], ["N", 0.334, 0.5051, 0.6103], ["N", 0.5016, 0.8365, 0.6108], ["N", 0.4975, 0.3402, 0.6093], ["N", 0.6675, 0.6713, 0.6121], ["N", 0.8331, 0.0032, 0.6114], ["N", 0.6672, 0.1733, 0.6109], ["N", 0.8295, 0.501, 0.6113], ["N", 0.9947, 0.8355, 0.6105], ["N", 0.0009, 0.3372, 0.6098], ["Ga", 0.1669, 0.6663, 0.5669], ["Ga", 0.3343, 0.0008, 0.5665], ["Ga", 0.1662, 0.1669, 0.5664], ["Ga", 0.3338, 0.5008, 0.567], ["Ga", 0.5006, 0.8336, 0.5674], ["Ga", 0.5002, 0.3349, 0.5664], ["Ga", 0.6671, 0.6675, 0.568], ["Ga", 0.8329, 0.9997, 0.5674], ["Ga", 0.6668, 0.168, 0.5672], ["Ga", 0.8326, 0.5004, 0.5676], ["Ga", 0.998, 0.8331, 0.567], ["Ga", 0.0003, 0.334, 0.5667], ["N", 0.0, 0.5, 0.5526], ["N", 0.1667, 0.8333, 0.5526], ["N", 0.0, 0.0, 0.5526], ["N", 0.1667, 0.3333, 0.5526], ["N", 0.3333, 0.6667, 0.5526], ["N", 0.3333, 0.1667, 0.5526], ["N", 0.5, 0.5, 0.5526], ["N", 0.6667, 0.8333, 0.5526], ["N", 0.5, 0.0, 0.5526], ["N", 0.6667, 0.3333, 0.5526], ["N", 0.8333, 0.6667, 0.5526], ["N", 0.8333, 0.1667, 0.5526], ["Ga", 0.0, 0.5, 0.509], ["Ga", 0.1667, 0.8333, 0.509], ["Ga", 0.0, 0.0, 0.509], ["Ga", 0.1667, 0.3333, 0.509], ["Ga", 0.3333, 0.6667, 0.509], ["Ga", 0.3333, 0.1667, 0.509], ["Ga", 0.5, 0.5, 0.509], ["Ga", 0.6667, 0.8333, 0.509], ["Ga", 0.5, 0.0, 0.509], ["Ga", 0.6667, 0.3333, 0.509], ["Ga", 0.8333, 0.6667, 0.509], ["Ga", 0.8333, 0.1667, 0.509], ["N", 0.1667, 0.6667, 0.4948], ["N", 0.3333, 1.0, 0.4948], ["N", 0.1667, 0.1667, 0.4948], ["N", 0.3333, 0.5, 0.4948], ["N", 0.5, 0.8333, 0.4948], ["N", 0.5, 0.3333, 0.4948], ["N", 0.6667, 0.6667, 0.4948], ["N", 0.8333, 1.0, 0.4948], ["N", 0.6667, 0.1667, 0.4948], ["N", 0.8333, 0.5, 0.4948], ["N", 0.0, 0.8333, 0.4948], ["N", 1.0, 0.3333, 0.4948], ["Ga", 0.1667, 0.6667, 0.4512], ["Ga", 0.3333, 1.0, 0.4512], ["Ga", 0.1667, 0.1667, 0.4512], ["Ga", 0.3333, 0.5, 0.4512], ["Ga", 0.5, 0.8333, 0.4512], ["Ga", 0.5, 0.3333, 0.4512], ["Ga", 0.6667, 0.6667, 0.4512], ["Ga", 0.8333, 1.0, 0.4512], ["Ga", 0.6667, 0.1667, 0.4512], ["Ga", 0.8333, 0.5, 0.4512], ["Ga", 0.0, 0.8333, 0.4512], ["Ga", 1.0, 0.3333, 0.4512], ["N", 0.0, 0.5, 0.437], ["N", 0.1667, 0.8333, 0.437], ["N", 0.0, 0.0, 0.437], ["N", 0.1667, 0.3333, 0.437], ["N", 0.3333, 0.6667, 0.437], ["N", 0.3333, 0.1667, 0.437], ["N", 0.5, 0.5, 0.437], ["N", 0.6667, 0.8333, 0.437], ["N", 0.5, 0.0, 0.437], ["N", 0.6667, 0.3333, 0.437], ["N", 0.8333, 0.6667, 0.437], ["N", 0.8333, 0.1667, 0.437], ["Ga", 0.0, 0.5, 0.3934], ["Ga", 0.1667, 0.8333, 0.3934], ["Ga", 0.0, 0.0, 0.3934], ["Ga", 0.1667, 0.3333, 0.3934], ["Ga", 0.3333, 0.6667, 0.3934], ["Ga", 0.3333, 0.1667, 0.3934], ["Ga", 0.5, 0.5, 0.3934], ["Ga", 0.6667, 0.8333, 0.3934], ["Ga", 0.5, 0.0, 0.3934], ["Ga", 0.6667, 0.3333, 0.3934], ["Ga", 0.8333, 0.6667, 0.3934], ["Ga", 0.8333, 0.1667, 0.3934], ["N", 0.1667, 0.6667, 0.3791], ["N", 0.3333, 1.0, 0.3791], ["N", 0.1667, 0.1667, 0.3791], ["N", 0.3333, 0.5, 0.3791], ["N", 0.5, 0.8333, 0.3791], ["N", 0.5, 0.3333, 0.3791], ["N", 0.6667, 0.6667, 0.3791], ["N", 0.8333, 1.0, 0.3791], ["N", 0.6667, 0.1667, 0.3791], ["N", 0.8333, 0.5, 0.3791], ["N", 0.0, 0.8333, 0.3791], ["N", 1.0, 0.3333, 0.3791], ["H", 0.3333, 1.0, 0.3564], ["H", 0.1667, 0.1667, 0.3564], ["H", 0.3333, 0.5, 0.3564], ["H", 0.5, 0.8333, 0.3564], ["H", 0.6667, 0.6667, 0.3564], ["H", 0.6667, 0.1667, 0.3564], ["H", 0.8333, 0.5, 0.3564], ["H", 0.0, 0.8333, 0.3564], ["H", 1.0, 0.3333, 0.3564], ["Ga", 0.0019, 0.4969, 0.9992], ["Ga", 0.1748, 0.8366, 0.999], ["Ga", 0.0002, 0.995, 0.0009], ["Ga", 0.168, 0.3301, 0.9994], ["Ga", 0.3364, 0.6621, 0.9981], ["Ga", 0.3318, 0.1651, 0.0009], ["Ga", 0.5005, 0.492, 0.002], ["Ga", 0.6646, 0.8296, 0.9997], ["Ga", 0.5002, 0.0012, 0.0016], ["Ga", 0.6724, 0.3287, 0.0009], ["Ga", 0.829, 0.6589, 0.9993], ["Ga", 0.8298, 0.1571, 0.9992], ["N", 0.1705, 0.6656, 0.0127], ["N", 0.3336, 0.0004, 0.0152], ["N", 0.1654, 0.164, 0.0148], ["N", 0.3342, 0.4955, 0.0144], ["N", 0.4985, 0.8313, 0.0137], ["N", 0.5029, 0.3265, 0.0148], ["N", 0.6658, 0.663, 0.0141], ["N", 0.8331, 0.9943, 0.0145], ["N", 0.6692, 0.1632, 0.0153], ["N", 0.8366, 0.4986, 0.0146], ["N", 0.0004, 0.826, 0.0131], ["N", 0.9992, 0.328, 0.0129], ["Ga", 0.1675, 0.6667, 0.0568], ["Ga", 0.3331, 1.0, 0.0582], ["Ga", 0.1664, 0.1668, 0.0579], ["Ga", 0.333, 0.4996, 0.0577], ["Ga", 0.4995, 0.8327, 0.0573], ["Ga", 0.5005, 0.332, 0.0581], ["Ga", 0.6671, 0.6668, 0.0577], ["Ga", 0.8332, 0.9996, 0.0577], ["Ga", 0.6673, 0.1665, 0.0581], ["Ga", 0.8342, 0.5003, 0.0577], ["Ga", 0.0001, 0.8319, 0.0571], ["Ga", 0.9997, 0.3324, 0.057], ["N", 0.0, 0.5, 0.0721], ["N", 0.1667, 0.8333, 0.0721], ["N", 0.0, 0.0, 0.0721], ["N", 0.1667, 0.3333, 0.0721], ["N", 0.3333, 0.6667, 0.0721], ["N", 0.3333, 0.1667, 0.0721], ["N", 0.5, 0.5, 0.0721], ["N", 0.6667, 0.8333, 0.0721], ["N", 0.5, 0.0, 0.0721], ["N", 0.6667, 0.3333, 0.0721], ["N", 0.8333, 0.6667, 0.0721], ["N", 0.8333, 0.1667, 0.0721], ["Ga", 0.0, 0.5, 0.1156], ["Ga", 0.1667, 0.8333, 0.1156], ["Ga", 0.0, 0.0, 0.1156], ["Ga", 0.1667, 0.3333, 0.1156], ["Ga", 0.3333, 0.6667, 0.1156], ["Ga", 0.3333, 0.1667, 0.1156], ["Ga", 0.5, 0.5, 0.1156], ["Ga", 0.6667, 0.8333, 0.1156], ["Ga", 0.5, 0.0, 0.1156], ["Ga", 0.6667, 0.3333, 0.1156], ["Ga", 0.8333, 0.6667, 0.1156], ["Ga", 0.8333, 0.1667, 0.1156], ["N", 0.1667, 0.6667, 0.1299], ["N", 0.3333, 1.0, 0.1299], ["N", 0.1667, 0.1667, 0.1299], ["N", 0.3333, 0.5, 0.1299], ["N", 0.5, 0.8333, 0.1299], ["N", 0.5, 0.3333, 0.1299], ["N", 0.6667, 0.6667, 0.1299], ["N", 0.8333, 1.0, 0.1299], ["N", 0.6667, 0.1667, 0.1299], ["N", 0.8333, 0.5, 0.1299], ["N", 0.0, 0.8333, 0.1299], ["N", 1.0, 0.3333, 0.1299], ["Ga", 0.1667, 0.6667, 0.1735], ["Ga", 0.3333, 1.0, 0.1735], ["Ga", 0.1667, 0.1667, 0.1735], ["Ga", 0.3333, 0.5, 0.1735], ["Ga", 0.5, 0.8333, 0.1735], ["Ga", 0.5, 0.3333, 0.1735], ["Ga", 0.6667, 0.6667, 0.1735], ["Ga", 0.8333, 1.0, 0.1735], ["Ga", 0.6667, 0.1667, 0.1735], ["Ga", 0.8333, 0.5, 0.1735], ["Ga", 0.0, 0.8333, 0.1735], ["Ga", 1.0, 0.3333, 0.1735], ["N", 0.0, 0.5, 0.1877], ["N", 0.1667, 0.8333, 0.1877], ["N", 0.0, 0.0, 0.1877], ["N", 0.1667, 0.3333, 0.1877], ["N", 0.3333, 0.6667, 0.1877], ["N", 0.3333, 0.1667, 0.1877], ["N", 0.5, 0.5, 0.1877], ["N", 0.6667, 0.8333, 0.1877], ["N", 0.5, 0.0, 0.1877], ["N", 0.6667, 0.3333, 0.1877], ["N", 0.8333, 0.6667, 0.1877], ["N", 0.8333, 0.1667, 0.1877], ["Ga", 0.0, 0.5, 0.2313], ["Ga", 0.1667, 0.8333, 0.2313], ["Ga", 0.0, 0.0, 0.2313], ["Ga", 0.1667, 0.3333, 0.2313], ["Ga", 0.3333, 0.6667, 0.2313], ["Ga", 0.3333, 0.1667, 0.2313], ["Ga", 0.5, 0.5, 0.2313], ["Ga", 0.6667, 0.8333, 0.2313], ["Ga", 0.5, 0.0, 0.2313], ["Ga", 0.6667, 0.3333, 0.2313], ["Ga", 0.8333, 0.6667, 0.2313], ["Ga", 0.8333, 0.1667, 0.2313], ["N", 0.1667, 0.6667, 0.2456], ["N", 0.3333, 1.0, 0.2456], ["N", 0.1667, 0.1667, 0.2456], ["N", 0.3333, 0.5, 0.2456], ["N", 0.5, 0.8333, 0.2456], ["N", 0.5, 0.3333, 0.2456], ["N", 0.6667, 0.6667, 0.2456], ["N", 0.8333, 1.0, 0.2456], ["N", 0.6667, 0.1667, 0.2456], ["N", 0.8333, 0.5, 0.2456], ["N", 0.0, 0.8333, 0.2456], ["N", 1.0, 0.3333, 0.2456], ["H", 0.3333, 1.0, 0.2683], ["H", 0.1667, 0.1667, 0.2683], ["H", 0.3333, 0.5, 0.2683], ["H", 0.5, 0.8333, 0.2683], ["H", 0.6667, 0.6667, 0.2683], ["H", 0.6667, 0.1667, 0.2683], ["H", 0.8333, 0.5, 0.2683], ["H", 0.0, 0.8333, 0.2683], ["H", 1.0, 0.3333, 0.2683], ["O", 0.2085, 0.0452, 0.8096], ["Hf", 0.2135, 0.0135, 0.6897], ["O", 0.3959, 0.8037, 0.7898], ["Y", 0.0208, 0.6838, 0.9363], ["O", 0.972, 0.0239, 0.7762], ["O", 0.9227, 0.1664, 0.8284], ["O", 0.9271, 0.7597, 0.9035], ["Hf", 0.0741, 0.6168, 0.7607], ["O", 0.5255, 0.015, 0.6648], ["O", 0.6865, 0.8579, 0.8932], ["O", 0.8314, 0.6619, 0.669], ["O", 0.8484, 0.1751, 0.6657], ["O", 0.5569, 0.9086, 0.7267], ["O", 0.3365, 0.6771, 0.6662], ["Hf", 0.0154, 0.1931, 0.6892], ["O", 0.0033, 0.9905, 0.96], ["O", 0.3802, 0.4966, 0.8395], ["O", 0.1161, 0.6664, 0.8944], ["Y", 0.3588, 0.9728, 0.814], ["O", 0.0569, 0.9501, 0.7191], ["O", 0.8118, 0.6423, 0.9569], ["O", 0.4826, 0.1728, 0.8356], ["O", 0.5152, 0.2496, 0.9135], ["Hf", 0.2029, 0.3975, 0.8697], ["O", 0.9869, 0.5995, 0.7225], ["O", 0.5638, 0.555, 0.9105], ["Hf", 0.3179, 0.7557, 0.8786], ["O", 0.9635, 0.0737, 0.9089], ["O", 0.4334, 0.5637, 0.7803], ["Y", 0.875, 0.3134, 0.9307], ["O", 0.1587, 0.8488, 0.6623], ["O", 0.7407, 0.6675, 0.7898], ["O", 0.8394, 0.0331, 0.7139], ["O", 0.4983, 0.4568, 0.9612], ["O", 0.8881, 0.4937, 0.7823], ["O", 0.8123, 0.4512, 0.9011], ["Y", 0.4042, 0.3151, 0.82], ["Y", 0.9154, 0.318, 0.8012], ["Hf", 0.0478, 0.085, 0.8177], ["O", 0.2502, 0.8506, 0.8514], ["O", 0.1873, 0.3273, 0.9579], ["Y", 0.6243, 0.2484, 0.7559], ["O", 0.8034, 0.1361, 0.9584], ["Hf", 0.368, 0.4959, 0.9348], ["O", 0.7534, 0.1584, 0.774], ["O", 0.417, 0.4783, 0.7247], ["O", 0.6833, 0.7356, 0.7316], ["O", 0.1909, 0.2425, 0.8443], ["Hf", 0.9708, 0.5124, 0.8676], ["Y", 0.6285, 0.2634, 0.8719], ["O", 0.7024, 0.3424, 0.9603], ["Y", 0.1885, 0.0468, 0.7588], ["Hf", 0.7714, 0.5378, 0.8152], ["O", 0.6189, 0.4778, 0.846], ["Hf", 0.377, 0.8683, 0.7474], ["O", 0.306, 0.1512, 0.9597], ["O", 0.2497, 0.271, 0.778], ["O", 0.4871, 0.5098, 0.6672], ["O", 0.4256, 0.0588, 0.7659], ["Y", 0.4882, 0.6772, 0.6962], ["O", 0.2851, 0.9054, 0.713], ["O", 0.6219, 0.3495, 0.6656], ["Hf", 0.3592, 0.0396, 0.9328], ["O", 0.9418, 0.9432, 0.8473], ["Y", 0.851, 0.8352, 0.6959], ["O", 0.011, 0.3584, 0.8856], ["Y", 0.8407, 0.0621, 0.8723], ["O", 0.344, 0.5868, 0.894], ["O", 0.3286, 0.1824, 0.7196], ["O", 0.0029, 0.4981, 0.9579], ["O", 0.6306, 0.4334, 0.7252], ["O", 0.0912, 0.3044, 0.7266], ["Hf", 0.6424, 0.4437, 0.9332], ["O", 0.9384, 0.6506, 0.8426], ["O", 0.4529, 0.761, 0.8461], ["O", 0.1596, 0.3278, 0.6641], ["O", 0.1991, 0.8574, 0.9574], ["O", 0.0226, 0.0252, 0.6671], ["Y", 0.0668, 0.864, 0.8687], ["O", 0.7181, 0.1447, 0.8958], ["Hf", 0.3366, 0.6234, 0.813], ["Y", 0.7702, 0.972, 0.7584], ["O", 0.2012, 0.0249, 0.9065], ["O", 0.3367, 0.1839, 0.6633], ["O", 0.5863, 0.3934, 0.7855], ["O", 0.4158, 0.9152, 0.9057], ["O", 0.1706, 0.815, 0.7701], ["Y", 0.811, 0.4598, 0.6924], ["O", 0.1463, 0.488, 0.7826], ["O", 0.6709, 0.8439, 0.6694], ["O", 0.495, 0.023, 0.9609], ["O", 0.3528, 0.6357, 0.9581], ["O", 0.2565, 0.3251, 0.905], ["Y", 0.1658, 0.6841, 0.6888], ["O", 0.6626, 0.8324, 0.959], ["O", 0.7068, 0.2288, 0.7129], ["O", 0.8155, 0.3727, 0.8382], ["Hf", 0.4667, 0.3483, 0.6925], ["Y", 0.8262, 0.8425, 0.9302], ["Hf", 0.5977, 0.5593, 0.7582], ["O", 0.1618, 0.5457, 0.8436], ["Hf", 0.1416, 0.1451, 0.9321], ["O", 0.9936, 0.5051, 0.6653], ["Y", 0.6169, 0.9678, 0.9314], ["Hf", 0.2499, 0.4167, 0.7531], ["O", 0.2599, 0.6549, 0.7338], ["Y", 0.5651, 0.6471, 0.8692], ["Hf", 0.6722, 0.0546, 0.6928]]}, "definitions": "The barrier for holes is the channel's valence edge less the insulator's, and that for electrons is the insulator's conduction edge less the channel's. By our own rule, the glass's valence edge passes over one filled level for every 20 anions, which in oxides usually puts it 0.2 to 0.7 eV under the highest, and with nitrogen can put it further. Its conduction edge passes over up to as many empty levels that are spread over fewer than ten atoms.", "run_times": ["r²SCAN and HSE06 on the channel's crystal (4 atoms): 11 s on 16 vCPUs (Intel Xeon).", "melt, quench and vibrations of the glass with PET-MAD, 6 runs (99 atoms): 831 to 927 s each on 4 vCPUs (Intel Xeon).", "r²SCAN relaxation of the glass in the DFT code, 6 runs (99 atoms): 112 to 301 s each on 16 vCPUs (AMD EPYC, Intel Xeon).", "levels of the glass in the DFT code, once with HSE06 and twice with dielectric-dependent PBE0, 6 runs (99 atoms): 342 to 863 s each on 16 vCPUs (AMD EPYC, Intel Xeon).", "melt and quench of the insulator on the channel with PET-MAD, 10 runs (276 atoms): 702 to 2,111 s each on 16 vCPUs (AMD EPYC, Intel Xeon).", "r²SCAN relaxation of the stack in the DFT code, 10 runs (366 atoms): 474 to 1,576 s each on 16 vCPUs (AMD EPYC, Intel Xeon)."]}